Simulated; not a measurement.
{"formula": "Ba2Cu(BO3)2", "space_group": "C2/m", "property": "magnetic ground state among collinear orders", "method": {"name": "r²SCAN+U (U = 3 eV on Cu)", "program": "dft", "known_error": "It can choose the wrong order, or give one to a crystal that really has none, and on three antiferromagnets of divalent Cu in our tests, r²SCAN with a U made the strongest coupling 1.3 to 1.9 times the measured one. Its competing phases and elements may have used one too. Put on one zero, their energies agreed within 0.13 meV per atom in nine of ten, but about one magnetic run in fifty ended in another state."}, "notes": ["The moments are spins alone, and a site's is that within a sphere whose radius is about 0.4 of its atom's shortest bond.", "A label such as O2 counts that element's sites, in the structure's order.", "In our tests on ten oxides and oxychlorides of divalent Cu, the gap in r²SCAN with a U missed measured ones by 0.4 eV on average, and was from 1.0 too narrow to 0.4 too wide."], "caution": "Some of these results are doubtful; see the notes after them.", "structure": {"cell": {"a": 10.635, "b": 5.054, "c": 6.175, "beta": 115.51}, "sites": [["Ba", "4i", 0.1949, 0, 0.6949], ["Cu", "2a", 0, 0, 0], ["B", "4i", 0.4796, 0, 0.2232], ["O", "4i", 0.3419, 0, 0.1706], ["O", "8j", 0.0543, 0.2646, 0.2551]], "relaxed_in": "r²SCAN+U (U = 3 eV on Cu)", "starting_structure": "a calculated one from the Alexandria database"}, "values": {"magnetic_order": "antiferromagnetic", "kind_of_order_is_decided_in_this_method": true, "net_moment_μB_per_formula_unit": 0.0, "site_moments_μB": {"Cu": [0.67, -0.67], "O2": [0.05, -0.05]}, "list_of_orders": [{"order": "the ground state's order (spins opposed in all of the Cu–Cu pairs at 5.06 Å, half at 5.88 Å and all at 6.17 Å)", "energy_meV_per_magnetic_atom": -38}, {"order": "spins opposed in all of the Cu–Cu pairs at 5.06 Å, half at 5.88 Å and none at 6.17 Å", "energy_meV_per_magnetic_atom": -38}, {"order": "parallel spins", "energy_meV_per_magnetic_atom": 0}, {"order": "spins opposed in none of the Cu–Cu pairs at 5.06 Å, none at 5.88 Å and all at 6.17 Å", "energy_meV_per_magnetic_atom": 0.0}]}, "ground_state": {"method": "r²SCAN+U", "program": "dft", "energy_above_hull_meV_per_atom": 7}, "notes_on_the_results": {"notes": ["By their coarse meshes of k-points, the list's energies can be several meV off.", "The crystal lies 7 meV per atom above another structure of this formula, one from the Materials Project in space group Pnma.", "Spins are opposed in all of the Cu–Cu pairs at 5.05 Å and in half at 5.89 Å. The spins form alternating (1 1 −1) layers, 3.9 Å apart.", "This is the lowest state found from seven collinear starts. The list's distances and energies, per Cu, are from rougher runs with fewer k-points, on the structure relaxed from parallel spins. With the two compared states relaxed and with the full k-points, this state lies 38 meV per Cu below parallel spins. The list leaves out further states, from 0.0 up.", "The electrons with a U may settle in several states, and this is the lowest that a search found in this cell."]}}